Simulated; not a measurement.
{"formula": "Y2ScRu2", "space_group": "Immm", "property": "plasma frequency and Fermi velocity", "method": {"name": "r²SCAN", "program": "The DFT code and BoltzTraP2 26.3.1", "known_error": "In our tests on 28 metals, its plasma frequencies missed the measured ones by 13% in the median and were mostly too high, most of all in the magnets Fe and FeSn, at 1.7 and 2.6 times the measured."}, "notes": ["BoltzTraP2 interpolated the bands from 820 irreducible k-points. The sums over the Fermi surface are at 300 K, without spin–orbit coupling. The plasma frequency is Drude's, unscreened. All electrons are taken to have one mean free path λ, which isn't calculated. Correlations that make electrons heavier are left out."], "values": {"plasma_frequency_eV": 3.51, "rms_fermi_velocity_1e5_m_per_s": 3.9, "resistivity_times_mean_free_path_1e-16_ohm_m2": 17.3, "lowest_plasma_frequency_eV": 3.22, "highest_plasma_frequency_eV": 3.95, "resistivity_times_mean_free_path_along_best_axis_1e-16_ohm_m2": 16.2, "resistivity_times_mean_free_path_along_worst_axis_1e-16_ohm_m2": 20.0}, "structure": {"cell": {"a": 4.12, "b": 5.966, "c": 8.741}, "sites": [["Y", "4i", 0, 0, 0.2999], ["Sc", "2b", 0, 0.5, 0.5], ["Ru", "4g", 0, 0.2765, 0]], "relaxed_in": "r²SCAN", "starting_structure": "a calculated one from the Alexandria database"}, "ground_state": {"method": "r²SCAN", "program": "dft", "energy_above_hull_meV_per_atom": 45, "magnetic_order": "none"}, "notes_on_the_results": {"notes": ["The plasma frequency is 3.95 eV along b, 3.32 along a and 3.22 along c, with a root mean square of 3.51. On their own k-mesh, these sums have 0.66 states per eV and atom at the Fermi level.", "The resistivity times λ is 16.2 × 10⁻¹⁶ Ω m² along b, 16.3 along a and 20.0 along c, with a harmonic mean of 17.3."]}, "run_times": {"this_property": ["r²SCAN single point with band energies, 4 runs (5 atoms, 576 k-points): from 17 s (bands at 136 k-points) to 26 s (bands at 320 k-points) on 4 vCPUs (AMD EPYC), summing to 84 s.", "r²SCAN single point with band energies (5 atoms, 576 k-points, bands at 820 k-points): 10 s on 16 vCPUs (AMD EPYC).", "BoltzTraP2, band interpolation and Boltzmann transport, 3 runs (5 atoms, 6 bands): from 4 s (136 irreducible k-points) to 7 s (820 irreducible k-points) on 4 vCPUs (Intel Xeon), summing to 15 s.", "Together these used 9.3 vCPU-minutes."]}}